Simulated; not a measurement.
{"formula": "MnNbO4", "space_group": "Pm", "property": "refractive index and optical absorption", "method": {"name": "r²SCAN+U by independent particles, moved to HSE06's gap, without excitons, local fields, phonons or spin–orbit coupling", "program": "dft", "known_error": "We have no test on magnets, and in our tests on 54 other crystals with direct gaps over 1.2 eV, it missed the refractive index measured below the gap by 3% on average."}, "notes": ["In a magnet one shift for all transitions is crude, and those within an ion's own shell, which colour many such crystals, are missing.", "The onsets share the error of HSE06's gap. In our tests on 44 magnetic insulators of 3d metals, HSE06 missed the measured gap, mostly an edge of absorption, by 0.7 eV on average, and was usually too wide.", "Coordinates of k are in the reciprocal axes of the conventional cell.", "The remaining notes are on the crystal's structure and ground state.", "In our tests on oxides, the gap in r²SCAN with a U missed measured ones by 0.5 eV on average, and was about as often too wide as too narrow.", "r²SCAN+U can choose the wrong magnetic order, or give one to a crystal that really has none."], "caution": "The crystal's structure or ground state is in some doubt; see the notes after the results.", "structure": {"cell": {"a": 4.607, "b": 5.727, "c": 5.388, "beta": 96.54}, "sites": [["Mn", "2c", 0, 0.2426, 0], ["Nb", "1a", 0.4553, 0, 0.5294], ["Nb", "1b", 0.9366, 0.5, 0.4847], ["O", "1a", 0.2106, 0, 0.1843], ["O", "1a", 0.7684, 0, 0.8295], ["O", "1b", 0.1718, 0.5, 0.1928], ["O", "1b", 0.8071, 0.5, 0.8226], ["O", "2c", 0.2468, 0.246, 0.6523], ["O", "2c", 0.7154, 0.2468, 0.3615]], "relaxed_in": "r²SCAN+U (U = 1.7 eV on Mn)", "starting_structure": "a calculated one from the Alexandria database"}, "values": {"refractive_index_at_long_wavelengths": 2.23, "electronic_permittivity": 4.99, "refractive_index_at_589_nm": 2.31, "refractive_index_at_589_nm_by_polarisation": {"at 33° from a": 2.15, "at 40° from c": 2.29, "along b": 2.49}, "birefringence_at_long_wavelengths": 0.31, "birefringence_at_589_nm": 0.34, "abbe_number": 21, "onset_of_direct_absorption_at_1_per_μm_eV": 3.57, "onset_above_band_gap_eV": 0.31, "onset_of_direct_absorption_at_10_per_μm_eV": 4.5, "direct_absorption_at_589_nm_per_μm": 0, "efficiency_of_an_ideal_solar_cell_0.5_μm_thick_by_direct_absorption_percent": 0.9}, "ground_state": {"method": "r²SCAN+U", "program": "dft", "energy_above_hull_meV_per_atom": 70, "magnetic_order": "antiferromagnetic"}, "notes_on_the_results": {"notes": ["Every transition is moved up by 1.41 eV, which makes the least direct gap 3.50 eV, as in HSE06. The band gap in HSE06 is 3.26 eV, and without phonons nothing is absorbed between the two.", "The transition across r²SCAN+U's least direct gap, at the zone-boundary point k = (0, 0.5, 0.5), is weak: its Kane energy 2|p|²/m is 0.02 eV, as a mean over polarisations. No transition at that point up to 3.0 eV higher has a mean Kane energy of 1 eV.", "Some polarisation reaches 1 per μm at 3.56 eV, and at 3.70 eV all of them do, a spread of 0.14 eV. The first polarisation lies at 47° from a and the last along b, 90° apart.", "Up to 10 eV, the mean ε₂, smoothed by 0.1 eV, has peaks of 0.51 at 3.8 eV and 8.2 at 6.4 eV.", "The remaining notes are on the crystal's structure and ground state.", "Another structure of this formula, one built by analogy in space group Cmmm, lies 50 meV per atom below the crystal."]}, "run_times": {"this_property": ["HSE06 single point with band energies (12 atoms, 54 k-points, bands at 9 k-points, spin-polarised): 56 s on 16 vCPUs (Intel Xeon).", "r²SCAN+U single point with independent-particle optics (12 atoms, 280 k-points, 140-point k-mesh for the optics, 105 bands, k·p interpolation between the k-points, spin-polarised): 98 s on 16 vCPUs (Intel Xeon).", "r²SCAN+U single point with independent-particle optics (12 atoms, 280 k-points, 1 k-point for the optics, 37 empty bands, spin-polarised): 88 s on 16 vCPUs (Intel Xeon).", "Together these used 65 vCPU-minutes."]}}